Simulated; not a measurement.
{"formula": "AgAl3As2Te2", "space_group": "P-4m2", "property": "large polarons", "method": {"name": "r²SCAN+rVV10, by Fröhlich's model and Feynman's solution of it, from the band masses, the Born charges and the vibrations at Γ, with the response to a field in r²SCAN", "program": "dft", "known_error": "In our tests on six simple semiconductors and halides, the electrons' coupling lay within 20% of the value that follows from measurements in five (listed by Devreese, arXiv:cond-mat/0004497) and was half of it in CuCl (whose measured phonon we took from memory), and holes, edges of d or f bands and compounds of Pb, Bi or Po weren't tested."}, "notes": ["Spin–orbit coupling is left out. Where an edge is made of the levels of As or Te, other than s levels, it can change that carrier's mass severalfold, and the other values change with the mass.", "Masses are in electron masses, at the polar phonons' energy from each band edge, and α is the Fröhlich coupling. The model leaves out short-range forces, which can trap a carrier whatever its α.", "The remaining notes are on the crystal's structure and ground state.", "r²SCAN+rVV10 puts Cu's and Ag's filled d levels too high, so such a compound's gap is typically 0.6 to 1.1 eV too narrow, and can close."], "caution": "Some of these results are doubtful; see the notes after them.", "values": {"electron_frohlich_coupling": 0.301, "electron_polaron_binding_meV": 12, "electron_polaron_mass_m_e": 0.42, "hole_frohlich_coupling": null, "hole_polaron_binding_meV": null, "hole_polaron_mass_m_e": null, "mean_longitudinal_polar_phonon_meV": 39}, "structure": {"cell": {"a": 4.123, "c": 12.369}, "sites": [["Ag", "1a", 0, 0, 0], ["Al", "1d", 0, 0, 0.5], ["Al", "2f", 0.5, 0.5, 0.2775], ["As", "2g", 0, 0.5, 0.3886], ["Te", "2g", 0, 0.5, 0.8522]], "relaxed_in": "r²SCAN+rVV10", "starting_structure": "a calculated one, made by putting other elements into a structure from the Materials Project or the Crystallography Open Database and relaxing it with the learned potential PET-OMat"}, "ground_state": {"method": "r²SCAN+rVV10", "program": "dft", "energy_above_hull_meV_per_atom": 32, "magnetic_order": "none"}, "notes_on_the_results": {"notes": ["ε∞ is 8.00 and ε₀ is 9.80, and 1/ε∞ − 1/ε₀, as a mean over directions, is 0.0229. The longitudinal polar modes that screen most lie between 20 and 47 meV.", "Electrons, at Z: the conductivity mass is 0.39, and α uses ⟨√m⟩² = 0.50. Summed over the polar modes, α is 0.30, and with a mean phonon of 39 meV the length √(ħ/2mω) is 14.0 Å. The polaron is bound by 11.7 meV, and its mass is 0.42. With the band's anisotropy, the coupling is taken to add to the polaron's mass as α = 0.40 would in a round band. By direction and band, the masses run from about 0.26 to 4.0 or more, so one mass stands for them only roughly.", "Holes, at X: the conductivity mass is 0.73, and α uses ⟨√m⟩² = 1.6. Summed over the polar modes, α is 0.54, and with a mean phonon of 39 meV the length √(ħ/2mω) is 7.9 Å. The polaron is bound by 20.8 meV, and its mass is 0.89. With the band's anisotropy, the coupling is taken to add to the polaron's mass as α = 1.08 would in a round band. By direction and band, the masses run from about 0.23 to 110 or more, so one mass stands for them only roughly. None of these numbers for the holes counts as a value, since in some directions their band turns back short of the energy at which its mass is fitted, which can make the conductivity mass several times too light.", "With so narrow a calculated gap, ε∞ and a light band's mass can be far off, and the polarons' values with them."]}, "run_times": {"this_property": ["r²SCAN+rVV10 finite-difference Γ-point phonons with their ground state (8 atoms, 128 k-points): 50 s on 16 vCPUs (AMD EPYC).", "r²SCAN DFPT permittivity and Born charges with their ground state (8 atoms, 128 k-points, 432-point k-mesh for the density and further k-points of its own for the field's response): 34 s on 16 vCPUs (AMD EPYC).", "r²SCAN+rVV10 single point with band energies, 2 runs (8 atoms, 50 k-points): 15 s (bands at 56 k-points) and 18 s (bands at 49 k-points) on 4 vCPUs (AMD EPYC).", "Together these used 25 vCPU-minutes."]}}